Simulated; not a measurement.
{"formula": "Ba4Zr3TiO12", "space_group": "P4/mmm", "property": "pair of antisites", "of": {"defect": "two of Ba, Ti and Zr on each other's sites", "charge": 0}, "method": {"name": "r²SCAN supercell, relaxed in a fixed cell", "program": "dft", "known_error": "It wasn't checked against measurement; in our tests larger cells changed it by up to 0.52 eV, and may change it by more where the two atoms aren't neighbours or leave their sites."}, "notes": ["Only the neutral defect was calculated, though in a crystal with a gap a charged one may cost less.", "An element's sites are numbered in the order in which the structure lists them.", "The remaining notes are on the crystal's structure and ground state.", "The gap in r²SCAN is typically 20 to 30% too narrow, by our tests."], "values": {"energy_to_exchange_two_nearby_atoms_eV": null}, "structure": {"cell": {"a": 4.165, "c": 16.566}, "sites": [["Ba", "2g", 0, 0, 0.1278], ["Ba", "2g", 0, 0, 0.3831], ["Zr", "1c", 0.5, 0.5, 0], ["Zr", "2h", 0.5, 0.5, 0.2546], ["Ti", "1d", 0.5, 0.5, 0.5], ["O", "2e", 0, 0.5, 0.5], ["O", "2f", 0, 0.5, 0], ["O", "2h", 0.5, 0.5, 0.1276], ["O", "2h", 0.5, 0.5, 0.3836], ["O", "4i", 0, 0.5, 0.2544]], "relaxed_in": "r²SCAN", "starting_structure": "a calculated one from the Materials Project"}, "ground_state": {"method": "r²SCAN", "program": "dft", "energy_above_hull_meV_per_atom": 12, "magnetic_order": "none"}, "notes_on_the_results": {"notes": ["Its energy isn't settled. The crystal itself has a lower form, into which the defect lets it relax. With both atoms back on their own sites, the supercell of 100 atoms relaxes to 9 meV per atom under the crystal, or 0.91 eV in all. There Ti has moved furthest, by 0.21 Å, and to within 0.1 Å the space group is Amm2. In a supercell of 100 atoms that repeats every 9.3 Å, the calculation gave 0.12 eV for the exchange of Ti–Zr2 (4.07 Å). The swap is set against the supercell relaxed without it, which lies 0.91 eV under the undistorted crystal. A lone swap's energy in this crystal may be very different, so nothing here counts as a value. A learned potential (PET-OMat) finds the crystal itself ready to distort, as DFT does, so DFT started from the undistorted crystal. Other minima weren't looked for, and one may be lower."]}, "run_times": {"this_property": ["The learned potential PET-OMat, relaxations of a supercell with an antisite pair (100 atoms, 7 defect positions): 92 s on 16 vCPUs (Intel Xeon).", "r²SCAN relaxation in a fixed cell, 8 runs (100 atoms, 4 k-points): from 42 s (7 steps) to 2.6 min (18 steps) on 16 vCPUs, summing to 12 min.", "r²SCAN single point, 16 runs (100 atoms): from 22 s (4 k-points, spin-polarised) to 87 s (12 k-points) on 16 vCPUs, summing to 11 min.", "r²SCAN single point, 2 runs (20 atoms): 13 s (60 k-points) and 14 s (20 k-points) on 4 vCPUs.", "Together these used 6.6 vCPU-hours.", "Its runs, timed or not, include those on the perfect crystal."]}}